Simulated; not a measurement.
{"property": "formation energy and charge levels of a defect in a 2D semiconductor or insulator", "host": "monolayer WSe₂ (2H)", "formula": "WSe2", "defect": "Ni on a site of W", "symbol": "Ni_W", "series": ["Atoms on a site of W, in monolayer WSe₂, with what is put in changing", "Monolayers with Ni on the site of a cation, with the host changing", "Ni_W in monolayer WSe₂, with the biaxial strain changing"], "method": "Plane-wave PAW DFT in our DFT code, on a free-standing monolayer that repeats only in its plane, with no symmetry and no vibrations. r²SCAN+rVV10 made 98 rough relaxations in a cell of 48 sites at one k-point, from different sites, remade bonds, random moves and net spins, and from the lowest neutral shapes among 120 relaxations in the learned potential PET-MAD and in another. r²SCAN+rVV10 relaxed the lowest few at each charge in the main cell of 108 sites at Γ, and HSE06, which has no dispersion here, relaxed the lowest few of those, and each charge's shape at the next. r²SCAN+rVV10 also tried HSE06's lowest. rev-vdW-DF2 relaxed only r²SCAN+rVV10's lowest, or failing that HSE06's. Each of these three functionals has its own lattice, which is held. Forces were brought under 0.025 eV/Å. The charges from −2 to +2 were tried. The screened hybrid is a single point on HSE06's structure. It is r²SCAN with a share of exact exchange that follows the sheet's calculated screening, from 6% at short range to 100% at long range. Spin–orbit coupling is only in the values that name it, which are single points with any moment along the normal. Each listed charge's lowest state in the main cell was tested by our DFT code's search for lower electronic states. A charged cell is corrected to a lone defect by our own form of the dielectric-slab correction (after Komsa and others, Phys. Rev. X 4, 031044), with r²SCAN+rVV10's static polarisabilities and the far atoms' potentials.", "lab_check_and_known_error": "This kind missed its lab check for levels, sites and ionisation energies, and passed it for the type of doping. The levels were measured by tunnelling in Mo and W dichalcogenides on substrates, while these sheets are free, and are themselves uncertain by 0.1 to 0.35 eV. With spin–orbit shifts added, HSE06's one-electron levels missed 21 measured depths by 0.30 eV on average (14% of the gap, against a mark of 10%), mostly by being shallower, and ordered 87% of clearly different pairs rightly. Its charge transition levels missed 12 by 0.29 eV (15%), the screened hybrid's by 0.27 (14%), and both ordered only 55% rightly. HSE06 had the measured type of doping in 24 of 26 cases, and the site, shape or spin in 10 of 14, some of them measured on thicker crystals, and two hosts' ionisation energies missed by 3% on average. Before doubtful measurements were set aside those were 25 of 29, 10 of 15 and, for three hosts, 6%. No formation energy was checked against a measurement. In r²SCAN+rVV10, and mostly in Mo and W dichalcogenides, a cell about twice as large moved formation energies and levels by 0.02 eV on average (under 1% of the mean energy or gap), though a shallow carrier's can move by 0.2. In that functional VASP repeated 49 formation energies to 0.02 eV on average (0.7% of their mean size), and 99 levels to under 0.01 eV (0.3% of the gap). In 59 cases from across this kind, a search with three times the starts found an HSE06 state that was over 0.1 eV lower (4% of a typical gap) at 10 of 195 charges, by up to 0.85 eV, though at none in a Mo or W dichalcogenide.", "definitions": "A defect counts as named while its guests stay near their sites and no other atom leaves its own by most of a bond. Other defects of the same atoms, such as swaps, weren't searched in full. Charge transition levels are thermodynamic, between the lowest shapes and spins found at each charge, and include the weakly screened energy of charging a sheet in vacuum. Of the band gaps, only the screened hybrid's and G₀W₀'s have that energy too, so a level just beyond another method's edge (a negative depth) can be inside a free sheet's gap. The screened hybrid's depths can be a few tenths of an eV too large, as its gap is mostly wider than G₀W₀'s and lacks spin–orbit coupling. A substrate or a dielectric would narrow the gap, and make donors and acceptors shallower. A carrier spreads over the cell if its mean weight on the outer half of the atoms is over 60% of that on all. A charge that is only such a carrier isn't counted, and a method that doesn't hold a charge has no value for its levels. A defect that is positive at mid-gap acts as a donor, and one that is negative as an acceptor, while a neutral one may still be a deep trap. There two charges are given where a level lies within 0.1 eV, and a neutral defect's spread carrier counts as given up. The screening length is 2π times the in-plane polarisability. One-electron levels are Kohn–Sham eigenvalues above that method's valence band, aligned by the far atoms with no charge correction. They're among the ten bands on either side of the last filled one, less those that spread over the cell. Without spin or spin–orbit coupling each holds two electrons. HSE06's solid reservoirs have r²SCAN+rVV10's cells, which are scaled to its own minimum unless they hold layers, chains or molecules. In a limit that is rich in one of the host's elements, the monolayer sets the other's, and no further compound is considered. A method in which the monolayer is unstable against its elements has no such limits. Heights count from the bent sheet, and nearest atoms are in Å from the defect's middle, with z along the normal. Moments are Hirshfeld's. A small v is a vacancy.", "notes": ["The functionals differ over magnetic metals, and HSE06 suits them least, so formation energies from metallic Ni are less sure, though the levels don't rest on that. In HSE06, r²SCAN+rVV10 and rev-vdW-DF2 that metal has 0.9, 0.7 and 0.6 μB, and a cohesion of 3.4, 4.8 and 4.9 eV an atom.", "Ni_W(0) has another spin within 0.05 eV in HSE06, so its spin is undecided.", "Ni_W(0) has opposed moments in HSE06, which favours them, so it may be a broken-symmetry stand-in for the true spin state. Its largest moment is 0.4 μB there, and 0.3 in r²SCAN+rVV10.", "Ni_W(-1) is counted, in r²SCAN+rVV10 and the runs that start from it, with a net spin of 1 μB and another shape. There: One Ni lies 0.26 Å along the normal and 0.64 Å sideways from a site of W, with 5 Se at 2.32 (×4) and 2.52 Å and 2 W at 2.83 and 2.85 Å. From it, that site's other neighbours are 1 Se at 3.46 Å.", "Ni_W(-2) has another spin within 0.05 eV in HSE06, so its spin is undecided.", "In HSE06 the level to the charge +2 lies well inside the valence band, and isn't listed."], "host_values": {"lattice_constants_Å": {"HSE06": [3.287], "r²SCAN+rVV10": [3.299], "rev-vdW-DF2": [3.304]}, "bonds_in_HSE06_Å": {"W–Se": [2.52]}, "band_gap_eV": {"HSE06": 2.08, "screened hybrid": 2.58, "r²SCAN+rVV10": 1.7, "rev-vdW-DF2": 1.6, "r²SCAN+rVV10 with spin–orbit coupling": 1.41, "G₀W₀ from r²SCAN, on HSE06's structure": 2.35}, "valence_band_from_the_vacuum_eV": {"HSE06": -5.47, "screened hybrid": -5.77, "r²SCAN+rVV10": -5.34, "rev-vdW-DF2": -5.31, "r²SCAN+rVV10 with spin–orbit coupling": -5.09}, "static_screening_length_in_r²SCAN+rVV10_Å": 44.1, "formation_energy_eV_per_formula_unit": {"HSE06": -1.94, "r²SCAN+rVV10": -1.62, "rev-vdW-DF2": -1.48}}, "formation_energy_when_neutral_eV": {"from fcc Ni and bcc W": {"HSE06": 3.68, "r²SCAN+rVV10": 3.38, "rev-vdW-DF2": 3.32}, "on the two limits": "They are lower bounds, since a guest's own compounds with the host's elements may form first, which can raise them by several eV.", "W-rich, with Ni from fcc Ni": {"HSE06": 3.68, "r²SCAN+rVV10": 3.38, "rev-vdW-DF2": 3.32}, "Se-rich, with Ni from fcc Ni": {"HSE06": 1.73, "r²SCAN+rVV10": 1.76, "rev-vdW-DF2": 1.84}}, "charge_with_the_Fermi_level_at_mid_gap": {"HSE06": "0", "screened hybrid": "0", "r²SCAN+rVV10": "0", "rev-vdW-DF2": "0"}, "charges_stable_within_the_gap": {"HSE06": [1, 0, -1], "screened hybrid": [1, 0, -1, -2]}, "charge_transition_levels": [{"transition": "(+1/0)", "from_the_vacuum_eV": {"HSE06": -5.26, "screened hybrid": -5.28, "r²SCAN+rVV10": -5.26, "rev-vdW-DF2": -5.26, "r²SCAN+rVV10 with spin–orbit coupling": -5.22}, "above_the_valence_band_eV": {"HSE06": 0.21, "screened hybrid": 0.49, "r²SCAN+rVV10": 0.08, "rev-vdW-DF2": 0.05, "r²SCAN+rVV10 with spin–orbit coupling": -0.13}, "below_the_conduction_band_eV": {"HSE06": 1.86, "screened hybrid": 2.09, "r²SCAN+rVV10": 1.62, "rev-vdW-DF2": 1.54, "r²SCAN+rVV10 with spin–orbit coupling": 1.55}}, {"transition": "(0/-1)", "caution": "Some of these results are doubtful; see the notes after them.", "from_the_vacuum_eV": {"HSE06": -4.3, "screened hybrid": -4.19, "r²SCAN+rVV10": -4.22, "rev-vdW-DF2": -4.31, "r²SCAN+rVV10 with spin–orbit coupling": -4.2}, "above_the_valence_band_eV": {"HSE06": 1.18, "screened hybrid": 1.58, "r²SCAN+rVV10": 1.13, "rev-vdW-DF2": 1.0, "r²SCAN+rVV10 with spin–orbit coupling": 0.89}, "below_the_conduction_band_eV": {"HSE06": 0.9, "screened hybrid": 1.0, "r²SCAN+rVV10": 0.58, "rev-vdW-DF2": 0.6, "r²SCAN+rVV10 with spin–orbit coupling": 0.52}, "notes_on_the_results": {"caution": ["At the charge -1, r²SCAN+rVV10 has another shape or spin than HSE06, and rev-vdW-DF2 starts from that."]}}, {"transition": "(-1/-2)", "caution": "Some of these results are doubtful; see the notes after them.", "from_the_vacuum_eV": {"HSE06": -3.2, "screened hybrid": -3.36, "r²SCAN+rVV10": -3.38, "rev-vdW-DF2": -3.43, "r²SCAN+rVV10 with spin–orbit coupling": -3.36}, "above_the_valence_band_eV": {"HSE06": 2.27, "screened hybrid": 2.41, "r²SCAN+rVV10": 1.97, "rev-vdW-DF2": 1.88, "r²SCAN+rVV10 with spin–orbit coupling": 1.73}, "below_the_conduction_band_eV": {"HSE06": -0.19, "screened hybrid": 0.17, "r²SCAN+rVV10": -0.27, "rev-vdW-DF2": -0.28, "r²SCAN+rVV10 with spin–orbit coupling": -0.32}, "notes_on_the_results": {"caution": ["At the charge -1, r²SCAN+rVV10 has another shape or spin than HSE06, and rev-vdW-DF2 starts from that."]}}], "agreement_of_the_methods": "HSE06, r²SCAN+rVV10 and rev-vdW-DF2 agree on the sign of the formation energy from the elements, and span 0.36 eV, or 10% of the largest. HSE06, screened hybrid, r²SCAN+rVV10 and rev-vdW-DF2 agree on its charge at mid-gap. From the vacuum, the 4 functionals' (+1/0) levels span 0.02 eV, or 1% of HSE06's gap. From the vacuum, the 4 functionals' (0/-1) levels span 0.12 eV, or 6% of HSE06's gap. From the vacuum, the 4 functionals' (-1/-2) levels span 0.23 eV, or 11% of HSE06's gap.", "states": [{"charge": 1, "method": "HSE06", "net_spin_μB": 1, "structure": "One Ni lies 0.23 Å along the normal and 0.57 Å sideways from a site of W, with 5 Se at 2.31 (×2), 2.34 (×2) and 2.56 Å and 3 W at 2.88, 2.91 and 3.35 Å. From it, that site's other neighbours are 1 Se at 3.44 Å.", "largest_moments_μB": ["W 0.36", "W 0.36", "Ni 0.06", "W 0.06"], "Bader_charges_e": ["Ni +0.34"], "one_electron_levels_in_the_gap_eV": {"HSE06": ["0.13: up, filled, 65% on W, 32% on Se", "0.85: up, empty, 60% on W, 35% on Se, 5% on Ni", "1.07: up, empty, 48% on W, 37% on Se, 15% on Ni", "1.61: up, empty, 56% on Se, 33% on Ni, 11% on W", "0.85: down, empty, 61% on W, 34% on Se, 5% on Ni", "1.13: down, empty, 48% on W, 38% on Se, 13% on Ni", "1.16: down, empty, 61% on W, 32% on Se, 7% on Ni", "1.71: down, empty, 56% on Se, 34% on Ni, 10% on W"], "r²SCAN+rVV10 with spin–orbit coupling": ["0.30 (×2): empty", "0.53 (×2): empty", "0.61: empty", "0.77: empty", "0.85: empty"]}, "charge_correction_eV": 0.72, "nearest_atoms": ["Ni 0.00 0.00 -0.25", "Se 0.09 2.31 -1.35", "Se 1.59 -0.31 1.44", "Se -1.69 -0.48 -1.76", "Se 1.75 -0.41 -1.72", "Se -1.54 -0.39 1.47", "Se 0.09 2.69 1.90", "W -1.65 -2.35 -0.10", "W 1.75 -2.32 -0.10", "W -1.53 3.48 0.17", "W -3.30 0.51 -0.04", "W 3.42 0.59 -0.03", "W 1.75 3.48 0.15", "Se 0.07 -3.27 -1.74", "Se 0.06 -3.22 1.56"], "next_states_found": [{"higher_by_eV": {"HSE06": 0.07}, "net_spin_μB": 3, "structure": "One Ni lies 0.15 Å sideways from a site of W, with 6 Se at 2.49 (×2) and 2.54 (×4) Å and 4 W at 3.24 (×2) and 3.31 (×2) Å."}, {"higher_by_eV": {"HSE06": 0.09}, "net_spin_μB": 3, "structure": "One Ni lies 0.06 Å along the normal and 0.52 Å sideways from a site of W, with 5 Se at 2.33 (×4) and 2.70 Å and 4 W at 2.92 (×2) and 3.43 (×2) Å. From it, that site's other neighbours are 1 Se at 2.95 Å."}]}, {"charge": 0, "method": "HSE06", "net_spin_μB": 0, "structure": "One Ni lies 0.23 Å along the normal and 0.60 Å sideways from a site of W, with 5 Se at 2.31 (×2), 2.33 (×2) and 2.54 Å and 2 W at 2.86 Å. From it, that site's other neighbours are 1 Se at 3.44 Å.", "largest_moments_μB": ["W 0.38", "W -0.38", "W -0.32", "W 0.32"], "Bader_charges_e": ["Ni +0.35"], "one_electron_levels_in_the_gap_eV": {"HSE06": ["0.15: up, filled, 78% on Se, 17% on W", "0.28: up, filled, 60% on W, 36% on Se", "1.27: up, empty, 63% on W, 32% on Se", "1.31: up, empty, 45% on W, 39% on Se, 16% on Ni", "1.86: up, empty, 55% on Se, 33% on Ni, 12% on W", "0.15: down, filled, 78% on Se, 17% on W", "0.28: down, filled, 60% on W, 37% on Se", "1.27: down, empty, 63% on W, 32% on Se", "1.31: down, empty, 45% on W, 39% on Se, 16% on Ni", "1.86: down, empty, 55% on Se, 33% on Ni, 13% on W"], "r²SCAN+rVV10 with spin–orbit coupling": ["0.13 (×2): filled", "0.64 (×2): empty", "0.75 (×2): empty", "1.01 (×2): empty"]}, "nearest_atoms": ["Ni 0.00 0.00 0.25", "Se -1.99 -1.15 1.34", "Se 1.04 -1.21 -1.44", "Se -0.53 1.50 -1.45", "Se 1.21 -1.30 1.74", "Se -0.52 1.70 1.74", "Se -2.33 -1.35 -1.89", "W 1.12 2.63 0.10", "W 2.84 -0.34 0.10", "W -3.85 -0.32 -0.14", "W -2.20 -3.18 -0.14", "W -2.22 2.62 0.03", "W 1.16 -3.23 0.03", "Se 2.78 1.61 1.73", "Se 2.74 1.58 -1.56"], "next_states_found": [{"higher_by_eV": {"HSE06": 0.01}, "net_spin_μB": 2, "structure": "One Ni lies 0.23 Å along the normal and 0.58 Å sideways from a site of W, with 5 Se at 2.31 (×2), 2.33 (×2) and 2.54 Å and 2 W at 2.87 Å. From it, that site's other neighbours are 1 Se at 3.42 Å."}, {"higher_by_eV": {"HSE06": 0.07}, "net_spin_μB": 4, "structure": "One Ni lies 0.15 Å sideways from a site of W, with 6 Se at 2.50 (×4) and 2.55 (×2) Å and 4 W at 3.20 (×2) and 3.39 (×2) Å."}]}, {"charge": -1, "method": "HSE06", "net_spin_μB": 5, "structure": "One Ni lies on a site of W, with 6 Se at 2.52 Å and 6 W at 3.35 Å.", "largest_moments_μB": ["Ni 1.46", "W 0.32", "W 0.32", "W 0.32", "W 0.32", "W 0.32", "W 0.32"], "Bader_charges_e": ["Ni +0.63"], "one_electron_levels_in_the_gap_eV": {"HSE06": ["0.21 (×2): up, filled, 81% on Se, 11% on Ni, 8% on W", "0.46 (×2): up, filled, 60% on W, 35% on Se, 5% on Ni", "0.48: up, filled, 57% on W, 38% on Se, 5% on Ni", "1.59 (×3): down, empty, 57% on W, 34% on Se, 9% on Ni"], "r²SCAN+rVV10 with spin–orbit coupling": ["0.07: filled", "0.16: filled", "0.24: filled", "0.45 (×2): filled", "0.77: empty", "0.89: empty", "0.98: empty", "1.17 (×2): empty"]}, "charge_correction_eV": 0.77, "nearest_atoms": ["Ni 0.00 0.00 0.00", "Se 0.00 1.92 1.63", "Se 1.67 -0.96 1.62", "Se 1.67 -0.96 -1.62", "Se -1.66 -0.96 1.63", "Se 0.00 1.92 -1.63", "Se -1.66 -0.96 -1.62", "W -1.66 2.91 0.00", "W -3.35 -0.02 0.00", "W 1.70 -2.90 0.00", "W 3.36 -0.02 0.00", "W 1.66 2.91 0.00", "W -1.69 -2.90 0.00"], "next_states_found": [{"higher_by_eV": {"HSE06": 0.09}, "net_spin_μB": 3, "structure": "One Ni lies 0.21 Å along the normal and 0.60 Å sideways from a site of W, with 5 Se at 2.31 (×4) and 2.67 Å and 4 W at 2.87 (×2) and 3.42 (×2) Å. From it, that site's other neighbours are 1 Se at 3.42 Å."}, {"higher_by_eV": {"HSE06": 0.13}, "net_spin_μB": 1, "structure": "One Ni lies 0.24 Å along the normal and 0.62 Å sideways from a site of W, with 5 Se at 2.31 (×4) and 2.52 Å and 3 W at 2.84, 2.86 and 3.42 Å. From it, that site's other neighbours are 1 Se at 3.42 Å."}]}, {"charge": -2, "method": "HSE06", "net_spin_μB": 0, "structure": "One Ni lies 0.25 Å along the normal and 0.64 Å sideways from a site of W, with 5 Se at 2.30 (×4) and 2.47 Å and 2 W at 2.83 Å. From it, that site's other neighbours are 1 Se at 3.41 Å.", "Bader_charges_e": ["Ni +0.35"], "one_electron_levels_in_the_gap_eV": {"HSE06": ["0.53: filled, 82% on Se, 15% on W", "0.67: filled, 63% on W, 33% on Se", "0.91: filled, 62% on W, 34% on Se", "1.71: empty, 42% on Se, 41% on W, 16% on Ni"], "r²SCAN+rVV10 with spin–orbit coupling": ["0.32 (×2): filled", "0.47 (×2): filled", "0.69 (×2): filled", "1.10 (×2): empty", "1.34 (×2): empty"]}, "charge_correction_eV": 3.02, "nearest_atoms": ["Ni 0.00 0.00 0.28", "Se -1.94 -1.12 1.32", "Se 0.96 -1.24 -1.41", "Se -0.59 1.45 -1.41", "Se 1.16 -1.34 1.74", "Se -0.58 1.68 1.75", "Se -2.30 -1.33 -1.87", "W 2.80 -0.39 0.11", "W 1.07 2.62 0.11", "W -3.87 -0.28 -0.12", "W -2.18 -3.21 -0.12", "W -2.31 2.59 0.04", "W 1.09 -3.30 0.04", "Se 2.73 1.58 1.73", "Se 2.68 1.55 -1.54"], "next_states_found": [{"higher_by_eV": {"HSE06": 0.01}, "net_spin_μB": 2, "structure": "One Ni lies 0.21 Å along the normal and 0.65 Å sideways from a site of W, with 5 Se at 2.31 (×4) and 2.67 Å and 3 W at 2.83, 2.85 and 3.41 Å. From it, that site's other neighbours are 1 Se at 3.42 Å."}, {"higher_by_eV": {"HSE06": 0.03}, "net_spin_μB": 4, "structure": "One Ni lies 0.14 Å sideways from a site of W, with 6 Se at 2.48 (×2) and 2.53 (×4) Å and 4 W at 3.26 (×2) and 3.33 (×2) Å."}]}], "lowest_neutral_shapes_of_the_search": [{"method": "r²SCAN+rVV10, roughly, in the small cell", "above_the_lowest_eV": 0.0, "net_spin_μB": 0, "structure": "One Ni lies 0.24 Å along the normal and 0.62 Å sideways from a site of W, with 5 Se at 2.31, 2.33 (×3) and 2.55 Å and 2 W at 2.85 Å. From it, that site's other neighbours are 1 Se at 3.46 Å."}, {"method": "r²SCAN+rVV10, roughly, in the small cell", "above_the_lowest_eV": 0.14, "net_spin_μB": 2, "structure": "One Ni lies 0.64 Å sideways from a site of W, with 4 Se at 2.31 (×3) and 2.33 Å and 2 W at 2.83 Å. From it, that site's other neighbours are 2 Se at 3.04 and 3.11 Å."}, {"method": "r²SCAN+rVV10, roughly, in the small cell", "above_the_lowest_eV": 0.2, "net_spin_μB": 4, "structure": "One Ni lies 0.18 Å sideways from a site of W, with 6 Se at 2.48 (×4) and 2.58 (×2) Å and 4 W at 3.17 (×2) and 3.38 (×2) Å."}], "run_times": ["r²SCAN+rVV10 single point in our DFT code (48 atoms): 18 s on 4 vCPUs (AMD EPYC).", "r²SCAN+rVV10 rough relaxations of the search, up to eight in turn, in our DFT code, 22 runs (48 atoms): 79 to 1,407 s each on 4 vCPUs (AMD EPYC, Intel Xeon).", "relaxations with a learned potential, and not DFT (48 atoms): 5 s on one shared H100.", "relaxations with the learned potential PET-MAD, and not DFT (48 atoms): 74 s on 16 vCPUs (Intel Xeon).", "r²SCAN+rVV10 single point in our DFT code, 7 runs (108 atoms): 36 to 159 s each on 16 vCPUs (AMD EPYC, Intel Xeon).", "r²SCAN+rVV10 relaxation in our DFT code, 22 runs (108 atoms): 81 to 461 s each on 16 vCPUs (AMD EPYC, Intel Xeon).", "HSE06 single point in our DFT code (108 atoms): 14 s on one H200.", "HSE06 relaxation in our DFT code, 24 runs (108 atoms): 13 to 45 s each on one H200.", "HSE06 search for a lower electronic state in our DFT code, 5 runs (108 atoms): 45 to 83 s each on one H200.", "HSE06 search for a lower electronic state in our DFT code, 5 runs (108 atoms): 48 to 96 s each on one H100.", "r²SCAN+rVV10 search for a lower electronic state in our DFT code, 5 runs (108 atoms): 525 to 817 s each on 16 vCPUs (AMD EPYC).", "screened hybrid single point in our DFT code (108 atoms): 24 s on one H100.", "screened hybrid single point with a search for a lower electronic state in our DFT code, 4 runs (108 atoms): 49 to 114 s each on one H200.", "rev-vdW-DF2 single point in our DFT code (108 atoms): 27 s on 16 vCPUs (AMD EPYC).", "rev-vdW-DF2 relaxation with a search for a lower electronic state in our DFT code, 5 runs (108 atoms): 90 to 353 s each on 16 vCPUs (AMD EPYC).", "r²SCAN+rVV10 spin–orbit single point in our DFT code (108 atoms): 14 s on one H100.", "r²SCAN+rVV10 spin–orbit single point with a search for a lower electronic state in our DFT code, 5 runs (108 atoms): 24 to 43 s each on one H200.", "screened hybrid single point with a search for a lower electronic state in our DFT code (108 atoms): 115 s on one H100."]}